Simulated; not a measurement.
{"step": "SiHCl3* → SiCl3* + H*", "covered_by": "Si*, 14 in the cell, or 14.4 a nm²", "face": "CsCl-type RuSi(110)", "about": "Part of a network of reactions for the thermal atomic layer deposition of RuSi on itself. The slab was cut from the crystal at rev-vdW-DF2's lattice (a = 2.931 Å), and is 6.3 Å thick, with its lowest 50% of atoms held and Ru and Si outermost. In rev-vdW-DF2 it had the lowest surface energy of 8 endings of 5 low-index faces that aren't polar, each in its smallest cell, at chemical potentials midway between those of the film's equilibria with its two neighbouring solids. In rev-vdW-DF2's tests of this slab with Cl, CO and an adatom, a finer k-mesh than the energies' moved an energy of adsorption by up to 0.03 eV (1.5%), a wider cell (where the site was the same) by 0.02 eV (1.1%), and more held layers by 0.04 eV (2.2%), where the percentages are of those energies' mean size. The film is taken to be this form of the crystal, though it may grow in another, or be amorphous.", "method": "Plane-wave PAW DFT in our DFT code. rev-vdW-DF2 made the structures and vibrations, from starts that learned potentials proposed, and r²SCAN+rVV10, optB88-vdW and RPBE are single points on those structures. optB88-vdW is close kin to rev-vdW-DF2, so their agreement shows little. RPBE has no dispersion, so it binds large fragments too weakly, to the slab and to each other. A star marks what is adsorbed. Energies are electronic, with no zero-point energy unless they say so. PET-MAD ran with D3 dispersion. The slab is Ru32Si32, with its lowest 32 atoms held, in a cell of 0.97 nm² by 27.5 Å, with a dipole correction. Its k-mesh is 2×2 shifted for structures and 3×3 for energies, which are extrapolated from a Gaussian smearing of 0.2 eV. Each energy had a search for lower electronic states. rev-vdW-DF2's also tested for a magnet, and the other methods have spin only where it found one. In a bond or a structure the slab's atoms are marked (s) and the layer's (l), and z is from the slab's highest atom under the layer alone. Atoms count as bonded within 1.22 times the sum of their covalent radii plus 0.1 Å, and hollows of different stacking aren't told apart. Wavenumbers are with the slab held still, so by the reduced mass the stretch of a bond to one of its atoms is too low, by up to about half where that atom is much the lighter. The layer is held still too, so the stretch of a heavy atom's bond to one of its light atoms can be several times too low. The layer serves as the surface. Its atoms stay near their places in the lowest arrangement found in which all touch the slab, and none of the slab's moves by over about 1.8 Å. Each energy is taken against that layer alone. Whatever the equation names is added to the whole layer. Whether such a layer would form, or last at a process's temperature, isn't tested here. Each reactant and product is at its lowest found, in a cell of its own with the whole layer. But SiHCl3* was sought by landing the free molecule, so a lower form may lie behind a barrier. A path may pass through such a form, and the values still count from the given one.", "the_layer_alone_in_rev-vdW-DF2": {"copies_by_their_bonds": {"Si to 1 Ru and 1 Si": 10, "Si to 2 Ru and 1 Si": 4}, "contacts_of_bonding_length_between_copies": {"Si–Si": 22}}, "search": "The learned potential PET-MAD began 18 scans and 40 guesses with the bonds half made, and refined the lowest. DFT tried 3 of its lowest paths, and a lower one may exist. Moves between sites are taken to be faster than the step.", "known_errors": ["Against 15 barriers of small molecules on Ru, Rh, Ir and NiAl, derived from measurements (three are those of functionals that match molecular beams, one of them RPBE), the mean absolute error was 0.41 eV (46% of the mean size) in rev-vdW-DF2, 0.50 (55%) in r²SCAN+rVV10, 0.35 (39%) in optB88-vdW and 0.16 (18%) in RPBE. On average rev-vdW-DF2 put the 7 from the gas 0.56 eV (77%) too low, the 5 splittings on the surface 0.29 eV (31%) too low and the 3 recombinations 0.28 eV (22%) too high. In rev-vdW-DF2, 29 differences between them of over 0.2 eV (0.87 on average) were 58% off, and 86% had the right sign. So rev-vdW-DF2 missed our pass mark (0.2 eV and 25%, with differences under 50% off and 85% right in sign). RPBE met it. Trends between faces are barely tested. No measured case had a halogen, a precursor or a large ligand, or was on Mo or a silicide.", "That check is of clean faces. Among spectators only two values were checked, water's binding among O on Ru and CO's barrier to burning among O on Rh (with 0.44 of a layer, against the measured 0.5), and the mean absolute error was 0.18 eV (20% of the mean size) in rev-vdW-DF2, 0.33 (37%) in r²SCAN+rVV10, 0.18 (21%) in optB88-vdW and 0.27 (30%) in RPBE. These are too few for a pass.", "A lower arrangement may exist. A fragment that is no step's reactant has seldom had such a start.", "Of 161 random states and tops on covered faces, a search twice as long from another seed found one lower by over 0.1 eV for 29 (18%), by 1.12 eV at most, and only a higher one for 25. It found one for 1 of the 2 that had none.", "In 14 random cases with no spin in the narrower cells, VASP's r²SCAN+rVV10 gave the saddles' heights over their two ends within 0.008 eV of this program's on average (1.0% of their mean size), and 0.04 eV at worst."], "outcome": "The top is a saddle that was converged on DFT's forces, with a negative curvature along its mode. DFT relaxations from its two sides gave the structures before and after it. Those could stop at 0.05 eV/Å, so either may be a shelf and no true minimum.", "top_above_the_reactants_eV": {"covered": {"rev-vdW-DF2": 0.77, "r²SCAN+rVV10": 0.94, "optB88-vdW": 0.79, "RPBE": 1.0, "range": "0.23 eV, 26% of their mean size (0.17 eV without RPBE)"}}, "top_above_the_free_molecule_eV": {"covered": {"rev-vdW-DF2": 0.36, "r²SCAN+rVV10": 0.52, "optB88-vdW": 0.27, "RPBE": 1.23, "range": "0.96 eV, 161% of their mean size (0.25 eV without RPBE)", "signs": "agree"}}, "top_above_the_products_eV": {"covered": {"rev-vdW-DF2": 1.3, "r²SCAN+rVV10": 1.36, "optB88-vdW": 1.46, "RPBE": 1.46, "range": "0.16 eV, 11% of their mean size (0.16 eV without RPBE)"}}, "reaction_energy_eV": {"covered": {"rev-vdW-DF2": -0.53, "r²SCAN+rVV10": -0.41, "optB88-vdW": -0.66, "RPBE": -0.46, "range": "0.25 eV, 49% of their mean size (0.25 eV without RPBE)", "signs": "agree"}, "clean": {"rev-vdW-DF2": -1.3, "r²SCAN+rVV10": -1.28, "optB88-vdW": -1.22, "RPBE": -1.13}}, "rates": {"about": "By transition-state theory, at kT/h over the highest in free energy of the top and the two sides, with no tunnelling, diffusion or count of equivalent paths. Where two fragments meet, a constant is per site, and is to be multiplied by both coverages. The adsorbate's atoms vibrate harmonically on a rigid slab, with imaginary modes and those under 50 cm⁻¹ raised to that, which understates the entropy of what is loosely bound. They leave out the layer's own vibrations and the entropy of its arrangements.", "°C": [200, 300, 400], "forward": {"rev-vdW-DF2_zero_point_change_to_the_top_eV": -0.08, "rev-vdW-DF2_prefactor_over_the_top_at_300_°C_per_s": "6.6e+11", "log10_rate_constant_per_s": {"rev-vdW-DF2": [4.4, 5.7, 6.6], "r²SCAN+rVV10": [2.6, 4.2, 5.4], "optB88-vdW": [4.2, 5.5, 6.5], "RPBE": [1.9, 3.7, 4.9], "range": [2.5, 2.0, 1.7], "range_without_RPBE": [1.8, 1.5, 1.2]}}, "backward": {"rev-vdW-DF2_zero_point_change_to_the_top_eV": -0.05, "rev-vdW-DF2_prefactor_over_the_top_at_300_°C_per_s": "3.6e+12", "log10_rate_constant_per_s": {"rev-vdW-DF2": [-0.8, 1.6, 3.2], "r²SCAN+rVV10": [-1.4, 1.0, 2.8], "optB88-vdW": [-2.5, 0.2, 2.0], "RPBE": [-2.5, 0.1, 2.0], "range": [1.7, 1.5, 1.2], "range_without_RPBE": [1.7, 1.4, 1.2]}}, "from_the_gas": {"about": "Of an ideal gas that is trapped at every collision, and then either leaves or takes this step, on 15 sites a nm².", "collisions_per_site_and_s_at_10_Pa": [6900.0, 6300.0, 5800.0], "log10_chance_per_collision": {"rev-vdW-DF2": [-7.7, -7.0, -6.4], "r²SCAN+rVV10": [-9.4, -8.4, -7.6], "optB88-vdW": [-6.8, -6.2, -5.7], "RPBE": [-17.0, -14.6, -12.9], "range": [10.2, 8.4, 7.2], "range_without_RPBE": [2.6, 2.2, 1.9]}}}, "in_rev-vdW-DF2": {"apart": {"SiHCl3*": "no bond to the slab", "SiCl3*": "Si to 1 Si", "H*": "H to 1 Si"}, "along_the_path": {"before": {"eV_against_the_top_on_the_structures_mesh": -0.72, "parting_Si2–H3_Å": 1.48, "bonded": "no bond to the slab"}, "top": {"eV_against_the_top_on_the_structures_mesh": 0.0, "parting_Si2–H3_Å": 1.6, "bonded": "Si to 1 Si"}, "after": {"eV_against_the_top_on_the_structures_mesh": -0.75, "parting_Si2–H3_Å": 3.85, "bonded": "Si to 1 Si; H to 1 Si"}}, "at_the_top": {"bonds_to_the_slab_Å": {"Si2–Si(l)": [2.66]}, "own_bonds_Å": {"Cl1–Si2": 2.09, "Si2–H3": 1.6, "Si2–Cl4": 2.12, "Si2–Cl5": 2.09}, "bader_charge_e": -0.38, "bader_charges_e": {"Cl1": -0.73, "Si2": 2.31, "H3": -0.52, "Cl4": -0.71, "Cl5": -0.73}, "work_function_eV": {"the_layer_alone": 4.31, "with_it": 5.25}, "wavenumbers_cm-1": "86i 18 29 37 84 110 152 176 217 355 464 513 616 851 1297", "structure_Å": "Cl1 0.00 0.00 5.71; Si2 1.56 1.03 4.79; H3 0.63 1.65 3.64; Cl4 3.27 -0.01 5.49; Cl5 1.86 2.90 5.69; Si(l) 2.10 -0.01 2.40"}}, "notes": ["SiHCl3* is bound differently on the clean face (Cl to 1 Ru (×2)), so the two faces' values are of unlike states.", "SiHCl3* is taken as it lands from the gas, with no full bond from its Si to the slab. A form with one may be much lower, and may be the one in which it lands on another face.", "The clean face's top is no saddle.", "The two faces' tops are bound in unlike ways, so their difference includes a change of path.", "Where a top lies below the reactants or the products, the barrier is only the rise to the higher of those.", "In RPBE the reactant lies above the free molecule at this structure, so barriers and rates from that state mean little there."], "doubts": ["Some of these results are doubtful; see the notes after them."], "notes_on_the_results": {"doubts": ["In rev-vdW-DF2 2 of 5 starts of SiHCl3* on the clean face didn't stay as they were. The lowest of those became SiCl3* + H*, 0.90 eV below the given state, which may be short-lived.", "On PET-MAD 36 of 112 starts of SiHCl3* on the clean face broke up, so it may split as it lands. Its state is only the lowest that stayed whole.", "H* moves distant atoms of the slab or the layer by up to 1.03 Å, so its energy may include a change of the face itself."]}, "run_times": ["a search for a fragment's layers with the learned potential PET-MAD (84 atoms): 1,604 s on 16 vCPUs (AMD EPYC).", "anneals by molecular dynamics, and relaxations with a learned potential, and not DFT (78 atoms): 102 s on one shared H100.", "relaxations with a learned potential, and not DFT (78 atoms): 2 s on one shared H100.", "rev-vdW-DF2 relaxation of a slab in our DFT code, 5 runs (78 atoms): 53 to 91 s each on 16 vCPUs (AMD EPYC, Intel Xeon).", "rev-vdW-DF2 single point on a slab in our DFT code, with a search for lower electronic states, 4 runs (78 to 83 atoms): 35 to 534 s each on 16 vCPUs (AMD EPYC, Intel Xeon).", "a search for a fragment's poses with the learned potential PET-MAD (83 atoms): 320 s on 16 vCPUs (AMD EPYC).", "a search for a step's saddles with the learned potential PET-MAD (83 atoms): 1,716 s on 16 vCPUs (Intel Xeon).", "rev-vdW-DF2 search for a saddle and its ends in our DFT code, with the learned potential PET-MAD choosing the steps (83 atoms): 1,284 s on 16 vCPUs (Intel Xeon).", "r²SCAN+rVV10 single point on a slab in our DFT code, with a search for lower electronic states, 2 runs (78 to 83 atoms): 134 to 160 s each on 16 vCPUs (Intel Xeon).", "optB88-vdW single point on a slab in our DFT code, with a search for lower electronic states, 2 runs (78 to 83 atoms): 30 to 61 s each on 16 vCPUs (AMD EPYC, Intel Xeon).", "RPBE single point on a slab in our DFT code, with a search for lower electronic states, 2 runs (78 to 83 atoms): 29 to 66 s each on 16 vCPUs (AMD EPYC, Intel Xeon).", "rev-vdW-DF2 force constants of an adsorbate by finite differences in our DFT code (83 atoms): 506 s on 16 vCPUs (Intel Xeon)."]}